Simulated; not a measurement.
{"formula": "Mg2CrN3", "space_group": "Cmc2_1", "property": "lattice thermal conductivity", "of": {"temperature_K": 600}, "method": {"name": "the phonons' Boltzmann equation with three-phonon, four-phonon and isotope scattering but none by spins, and wave-like tunnelling between branches, on forces from r²SCAN", "program": "The DFT code, phono3py 4.13 and FourPhonon 1.3, with our own scripts for the force constants", "known_error": "In our test of r²SCAN near 300 K on 44 crystals that are bonded in three dimensions, it lay typically 13% above single crystals' measured values and 50% above polycrystals', and one in ten was off by a factor of 2. None of those was a metal or a magnet, or held hydrogen."}, "notes": ["The conductivity is a mean over directions, for the perfect lattice as it is at 0 K, whether or not that survives to this temperature.", "The force constants were fitted to the forces in 118 randomly displaced supercells, without the long-range forces of Born charges, for which the crystal's gap in r²SCAN is too narrow.", "The forces are those of the ferromagnetic state that was calculated, at 0 K. Heat that the spins carry is left out, and so is their scattering of phonons. That scattering would lower the lattice's part, above all where the spins are disordered. In our test at 300 K, MnF₂, MnO and MnTe, and NiO and Fe₂O₃ with a U, came out at 0.7 to 1.4 times their measured conductivities, but Cr₂O₃ at 3.4 times.", "The strongest bonds set the cubic forces' share, which says little of a loosely held atom.", "The carriers' medians are weighted by the heat that each mode carries, and that of the free path needn't be the product of the other two. These medians follow whichever modes still carry the heat, so more scattering can raise them.", "Branches are counted from the lowest at each wavevector.", "The phonons' mesh has 810 wavevectors, and a listed mode's share of the heat is that of all its equivalent wavevectors together. The modes nearest Γ also stand for the longer waves that the mesh misses, so their shares, and those of the lowest frequencies, depend on the mesh.", "Tunnelling between branches is in the conductivity, and is left out of the shares of the heat and of the medians.", "The crystal is taken as perfectly ordered, and any mixing of its elements on one kind of site, as in a solid solution, would usually lower the conductivity, and greatly if their masses differ widely.", "An element's sites are numbered in the order in which the structure lists them.", "The heat capacity and the diffusivity too are the vibrations' alone.", "Wavevectors q are in the reciprocal axes of the conventional cell.", "The remaining notes are on the crystal's structure and ground state.", "r²SCAN can choose the wrong magnetic order, or give one to a crystal that really has none."], "caution": "The crystal's structure or ground state is in some doubt; see the notes after the results.", "values": {"conductivity_W_per_m_K": 12, "conductivity_by_axis_W_per_m_K": {"a": 11, "b": 12, "c": 13}, "isotopically_pure_conductivity_W_per_m_K": 12, "conductivity_in_100_nm_grains_W_per_m_K": 8.3, "conductivity_by_axis_within_one_100_nm_grain_W_per_m_K": {"a": 7.2, "b": 7.9, "c": 9.7}, "frequency_below_which_heat_is_carried_in_100_nm_grains_cm-1": {"50%": 134, "90%": 284}, "percent_of_heat_by_the_lowest_three_branches_in_100_nm_grains": 59, "lattice_thermal_diffusivity_mm2_per_s": 3.7, "isochoric_heat_capacity_MJ_per_m3_K": 3.21, "heat_carriers": {"median_free_path_nm": 33, "median_speed_km_per_s": 4.5, "median_lifetime_ps": 6.0, "percent_of_heat_capacity_that_carries_half_the_heat": 1.0}, "frequency_below_which_heat_is_carried_cm-1": {"50%": 100, "90%": 255}, "percent_of_heat_by_frequency_cm-1": {"0 to 50": 17, "50 to 100": 34, "100 to 150": 18, "150 to 200": 12, "200 to 250": 8, "250 to 300": 5, "300 to 350": 3, "over 350": 3}, "percent_of_heat_by_branch": {"1": 21, "2": 26, "3": 23, "4": 4, "5": 4, "6": 3, "7 to 36": 18}, "modes_that_carry_the_most_heat": [{"branch": 3, "at": "q = (1/5, 1/9, 1/9)", "equivalent_wavevectors": 8, "frequency_cm-1": 100, "speed_km_per_s": 8.2, "lifetime_ps": 9.9, "percent_of_heat": 2.5}, {"branch": 3, "at": "q = (0, 1/9, 1/9)", "equivalent_wavevectors": 4, "frequency_cm-1": 82, "speed_km_per_s": 8.4, "lifetime_ps": 15, "percent_of_heat": 2.3}, {"branch": 1, "at": "q = (1/5, 0, 0)", "equivalent_wavevectors": 2, "frequency_cm-1": 28, "speed_km_per_s": 4.1, "lifetime_ps": 110, "percent_of_heat": 2.1}, {"branch": 2, "at": "q = (1/5, 1/9, 1/9)", "equivalent_wavevectors": 8, "frequency_cm-1": 58, "speed_km_per_s": 4.8, "lifetime_ps": 23, "percent_of_heat": 1.9}, {"branch": 3, "at": "q = (0, 1/9, 0)", "equivalent_wavevectors": 2, "frequency_cm-1": 54, "speed_km_per_s": 8.5, "lifetime_ps": 25, "percent_of_heat": 1.9}, {"branch": 3, "at": "q = (1/5, 0, 1/9)", "equivalent_wavevectors": 4, "frequency_cm-1": 83, "speed_km_per_s": 8.3, "lifetime_ps": 13, "percent_of_heat": 1.9}, {"branch": 3, "at": "q = (1/5, 1/9, 0)", "equivalent_wavevectors": 4, "frequency_cm-1": 76, "speed_km_per_s": 8.0, "lifetime_ps": 14, "percent_of_heat": 1.8}, {"branch": 1, "at": "q = (1/5, 1/9, 0)", "equivalent_wavevectors": 4, "frequency_cm-1": 43, "speed_km_per_s": 4.6, "lifetime_ps": 43, "percent_of_heat": 1.8}], "heat_capacity_weighted_anharmonic_linewidth_percent_of_frequency": 2.6, "cubic_forces_at_classical_thermal_displacements_percent_of_harmonic": 22, "four_phonon_percent_of_heat_carrying_phonons_scattering": 13, "tunnelling_percent_of_conductivity": 5}, "structure": {"cell": {"a": 9.978, "b": 5.821, "c": 4.83}, "sites": [["Mg", "8b", 0.1625, 0.17, 0], ["Cr", "4a", 0, 0.3279, 0.4841], ["N", "4a", 0, 0.3716, 0.1079], ["N", "8b", 0.1492, 0.1844, 0.555]], "relaxed_in": "r²SCAN", "starting_structure": "a calculated one from the Materials Project"}, "ground_state": {"method": "r²SCAN", "program": "dft", "energy_above_hull_meV_per_atom": 26, "magnetic_order": "ferromagnetic"}, "notes_on_the_results": {"notes": ["The conductivity would be 15% higher without four-phonon scattering, and 1% lower in the relaxation-time approximation.", "Our own correction for the longest sound waves, which phono3py's mesh samples poorly, gives 11% of the conductivity.", "The grains' walls are taken to scatter every phonon. The conductivity in grains includes 0.64 W/(m K) of tunnelling, which was calculated again with the walls' scattering added to the modes' widths. The values by axis within one grain include tunnelling.", "Tunnelling isn't calculated again for the mean values without four-phonon scattering and with one isotope of each element, but is held at 0.64 W/(m K).", "By the fitted force constants, the lowest optical mode at Γ is 202 cm⁻¹, moving the atoms mostly along b, with 39% of its kinetic energy on Mg, 35% on Cr and 26% on N (18% on N2); and the lowest mode of the waves that double the cell, at q = (0, 0, 1/2), is 102 cm⁻¹, with 67% of its kinetic energy on Mg and 32% on N (25% on N2). A mode can be low because its atoms are heavy, so these shares needn't show which atom is held most loosely.", "A separate calculation of its harmonic spectrum, by frozen waves, found no imaginary mode at its own wavevectors.", "The remaining notes are on the crystal's structure and ground state.", "Calculated moments can open a gap as narrow as this crystal's in one that is really a metal, as r²SCAN's do in TaSe₂, though a real gap may also be wider."]}, "run_times": {"this_property": ["Drawing of randomly displaced supercells: 2 s on 4 vCPUs (AMD EPYC).", "r²SCAN single point, 122 runs (spin-polarised): from 25 s (36 atoms, 45 k-points) to 1.8 min (60 atoms, 72 k-points) on 16 vCPUs (AMD EPYC), summing to 1.8 h.", "phono3py and FourPhonon, phonon Boltzmann transport with three-phonon scattering and randomly sampled four-phonon processes, after a fit of force constants to given forces (12 atoms, 810 three-phonon q-points): 4.3 min on 16 vCPUs (AMD EPYC).", "Together these used 30 vCPU-hours."]}}